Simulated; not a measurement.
{"formula": "Mg2GeSe4", "space_group": "Pnma", "property": "the gap in a hybrid whose share of exact exchange follows the crystal's screening", "method": {"name": "a dielectric-dependent hybrid, starting from the crystal as relaxed in r²SCAN", "program": "dft", "run_in": "DD-r²SCANH with spin–orbit coupling", "in_general": "DD-r²SCANH is r²SCAN with a share 1/ε∞ of exact exchange at every range. Elements beyond Ni bring spin–orbit coupling, except beside some lanthanides. Zero-point motion, narrowing wide gaps by up to 1 eV, is omitted. Allowing for both, over 39 solids (Riemelmoser et al., 2026, Nat. Commun. 17, 8323) its mean error was 0.1 eV for gaps under 4.5 eV and 0.4 above. HSE06 rivals it only below 2 eV. The DFT code gives the permittivity and the levels, and our own scripts find the band edges among them.", "caveats": ["This hybrid has no fitted number, but its authors chose r²SCAN as its base by agreement with measured band gaps, and this crystal may have been among those compared."]}, "notes": ["The DFT code calculated the crystal as relaxed in r²SCAN, with no atom moved, in the dielectric-dependent hybrid DD-r²SCANH, which here is r²SCAN with 16.7% exact exchange at every range."], "values": {"band_gap_by_DD-r²SCANH_in_eV": 2.73, "excess_of_the_least_direct_gap_over_the_band_gap_by_DD-r²SCANH_in_eV": 0.14, "electronic_permittivity_by_r²SCAN": 5.98}, "structure": {"cell": {"a": 13.503, "b": 7.856, "c": 6.341}, "sites": [["Mg", "4a", 0, 0, 0], ["Mg", "4c", 0.2312, 0.25, 0.4968], ["Ge", "4c", 0.4116, 0.25, 0.9108], ["Se", "4c", 0.0709, 0.25, 0.748], ["Se", "4c", 0.4073, 0.25, 0.2787], ["Se", "8d", 0.168, 0.5157, 0.2458]], "relaxed_in": "r²SCAN", "starting_structure": "a calculated one from the Materials Project"}, "notes_on_the_results": {"notes": ["That share is the inverse of the electronic permittivity, which by perturbation theory in r²SCAN is 5.98, the mean of the principal values 5.63, 5.71 and 6.62.", "Band gap in DD-r²SCANH, with spin–orbit coupling: 2.73 eV, indirect, from Γ to a point near k = (0, 0, 0.33). The least direct gap is 2.87 eV, at a point near k = (0, 0, 0.3). Without the coupling the band gap is 2.84 eV. The change that the coupling makes was found on a coarser k-mesh. Here k is in the reciprocal axes of the conventional cell."]}, "run_times": {"this_calculation": ["r²SCAN DFPT permittivity and Born charges with their ground state (28 atoms, 24 k-points, further k-points of its own for the field's response): 1.8 min on 16 vCPUs (AMD EPYC).", "r²SCAN-based global hybrid single point with band energies (28 atoms, 18 k-points, bands at 7 k-points): 4.0 min on 32 vCPUs (Intel Xeon).", "r²SCAN-based global hybrid single point with band energies (28 atoms, 8 k-points, bands at 6 k-points): 8.1 min on 16 vCPUs (Intel Xeon).", "r²SCAN+SOC single point with band energies (28 atoms, 12 k-points, with a search for the band edges over many further k-points): 30 s on 16 vCPUs (AMD EPYC).", "r²SCAN-based global hybrid+SOC single point with band energies (28 atoms, 8 k-points, bands at 2 k-points): 11 min on 32 vCPUs (AMD EPYC).", "Together these used 11 vCPU-hours."]}}